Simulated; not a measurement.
{"formula": "Ba2RhSn", "space_group": "R3m", "property": "orbital make-up of the electronic states", "method": {"name": "r²SCAN+rVV10, with Löwdin's projections of the states", "program": "our DFT code", "known_error": "In our tests on 61 crystals, our DFT code and VASP agreed within 0.05 eV on a centre and 1 point on a share nine times in ten, but another choice of orbitals often changes a share by 10 to 60% of itself, and typically moves a centre by 0.1 eV, or by 0.3 for an early metal's d and 0.7 for a metal's p."}, "notes": ["Our DFT code projects the states on free atoms' orbitals, made orthogonal by Löwdin's method, and our own script averages over energy, so counts and shares are approximate.", "A shell's centre is the mean energy of the middle 80% of its filled states, over all its element's atoms, and its marks are the means around their 10% and 90% points. Its count includes its share of the bonds, so a formally empty shell has one too.", "Energies are from the Fermi level, and states are counted down to −12 eV, or −17 for Ba 5p, Sn 5s and Sn 5p. A shell may have gaps between its marks, so its centre is a mean and needn't be a level. Weight in a distant band can pull a mark far out, and the centre too.", "Densities of states are of both spins, and are converged to about 5%, except beside narrow peaks and in dips. Those at the Fermi level are averaged over about 0.1 eV, so beside a steep edge they take in its tail.", "The rest of the states lies in shells that aren't named, such as most elements' outer s, or in no orbital, as between the atoms. Most metals' empty p shells aren't projected on, so their neighbours' counts and shares take in part of that weight.", "The empty d shell of Ba is projected on for the shares, and not for the counts.", "The d shell of Ba is wide enough to take in part of the neighbours' states, so its weight at the Fermi level can be too high.", "These states are calculated without spin–orbit coupling, which would split Ba 5p and Sn 5p.", "The remaining notes are on the crystal's structure and ground state.", "r²SCAN+rVV10 can give a metal moments that are too large, or that the real one lacks, and can choose the wrong order."], "caution": "The crystal's structure or ground state is in some doubt; see the notes after the results.", "values": {"filled_shells": {"Ba 5p": {"electrons_per_atom": 6.0, "centre_eV": -14.09, "lower_mark_eV": -14.3, "upper_mark_eV": -14.0}, "Rh 4d": {"electrons_per_atom": 8.7, "centre_eV": -1.9, "lower_mark_eV": -3.0, "upper_mark_eV": -0.9}, "Sn 5s": {"electrons_per_atom": 1.6, "centre_eV": -7.39, "lower_mark_eV": -8.0, "upper_mark_eV": -4.2}, "Sn 5p": {"electrons_per_atom": 3.3, "centre_eV": -2.17, "lower_mark_eV": -4.5, "upper_mark_eV": -0.3}}, "states_at_the_fermi_level_per_eV_per_atom": 0.92, "mean_states_per_eV_per_atom_in_ranges_from_the_fermi_level": {"−1.5 to 0 eV": 0.71, "−0.3 to 0 eV": 0.94, "0 to 0.3 eV": 0.84, "0 to 1.5 eV": 1.03}, "shares_at_the_fermi_level_percent": {"Ba 5d": 37, "Rh 4d": 26, "Sn 5p": 24, "Sn 5s": 1, "the rest": 12}, "states_at_the_fermi_level_per_eV_per_atom_of_its_element": {"Ba 5d": 0.69, "Rh 4d": 0.94, "Sn 5s": 0.045, "Sn 5p": 0.88}}, "structure": {"cell": {"a": 4.63, "c": 26.32}, "sites": [["Ba", "3a", 0, 0, 0], ["Ba", "3a", 0, 0, 0.1646], ["Rh", "3a", 0, 0, 0.4162], ["Sn", "3a", 0, 0, 0.7489]], "relaxed_in": "r²SCAN+rVV10", "starting_structure": "a calculated one from the Alexandria database"}, "ground_state": {"method": "r²SCAN+rVV10", "program": "our DFT code", "energy_above_hull_meV_per_atom": 111, "magnetic_order": "antiferromagnetic"}, "notes_on_the_results": {"notes": ["Within 1.5 eV of the Fermi level the density of states, per eV and atom and averaged over about 0.1 eV, is highest (1.71) at +1.25 eV. Within 1.5 eV of the Fermi level it is lowest (0.50) at −0.90 eV.", "The remaining notes are on the crystal's structure and ground state.", "The crystal's relaxation began in space group Cm with 4 atoms in the primitive cell, and ended within 0.03 Å of the higher symmetry of space group R3m.", "Relaxing the crystal in its magnetic order failed or led to another order, so its structure is not its own minimum."]}, "run_times": {"this_property": ["Our DFT code, r²SCAN+rVV10 single point with density of states, 4 runs (8 atoms, 160 k-points, 1,008-point k-mesh for the density of states, spin-polarised): 4.6 to 6.4 min each on 16 vCPUs (AMD EPYC), summing to 21 min.", "Of these, the runs added for the analysis of the shells (methods run: r²SCAN+rVV10) used 3.0 vCPU-hours.", "Of these, the runs added for the analysis of the Fermi level (methods run: r²SCAN+rVV10) used 2.5 vCPU-hours.", "A calculation may also rest on runs that weren't added for it."]}}